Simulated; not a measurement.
{"formula": "K3SmNb2O8", "space_group": "P-3m1", "property": "refractive index and optical absorption", "method": {"name": "r²SCAN by independent particles, moved to HSE06's gap, without excitons, local fields, phonons or spin–orbit coupling", "program": "our DFT code", "known_error": "We have no test with 4f electrons held in the core, and in our tests on 54 other crystals with direct gaps over 1.2 eV, it missed the refractive index measured below the gap by 3% on average."}, "notes": ["The 4f electrons of Sm are held in the core, so every transition from or to them is missing, and the real crystal can absorb light below these onsets.", "The onsets share the error of HSE06's gap. In our tests on 35 oxides of early transition metals to which it gave over 4 eV, HSE06's gap was always wider than the measured one, mostly an edge of absorption, by 1.0 eV on average.", "The remaining notes are on the crystal's structure and ground state.", "Sm is calculated as trivalent, with its 4f electrons held in the core, so their moment and levels are left out. Its PAW file is pslibrary's, regenerated with an added f projector that was set by agreement with VASP.", "Sm's empty 4f level may really lie below the conduction band, and narrow the gap.", "The gap in r²SCAN is usually too narrow, unless a real 4f level lies inside it."], "structure": {"cell": {"a": 6.174, "c": 7.654}, "sites": [["K", "1a", 0, 0, 0], ["K", "2d", "1/3", "2/3", 0.3355], ["Sm", "1b", 0, 0, 0.5], ["Nb", "2d", "1/3", "2/3", 0.7775], ["O", "2d", "1/3", "2/3", 0.0116], ["O", "6i", 0.1716, 0.8284, 0.6846]], "relaxed_in": "r²SCAN", "starting_structure": "a calculated one from the Alexandria database"}, "values": {"refractive_index_at_long_wavelengths": 1.77, "electronic_permittivity": 3.14, "refractive_index_at_589_nm": 1.8, "refractive_index_at_589_nm_by_polarisation": {"across c": 1.78, "along c": 1.85}, "birefringence_at_long_wavelengths": 0.073, "birefringence_at_589_nm": 0.077, "abbe_number": 39, "onset_of_direct_absorption_at_1_per_μm_eV": 5.95, "onset_above_band_gap_eV": 0.07, "onset_of_direct_absorption_at_10_per_μm_eV": 6.35, "direct_absorption_at_589_nm_per_μm": 0, "efficiency_of_an_ideal_solar_cell_0.5_μm_thick_by_direct_absorption_percent": 0.0}, "ground_state": {"method": "r²SCAN", "program": "our DFT code", "energy_above_hull_meV_per_atom": 39, "magnetic_order_without_4f_moments": "none"}, "notes_on_the_results": {"notes": ["Every transition is moved up by 1.06 eV, which makes the least direct gap 5.94 eV, as in HSE06. The band gap in HSE06 is 5.89 eV, and without phonons nothing is absorbed between the two.", "The transition across r²SCAN's least direct gap, at Γ, is weak: its Kane energy 2|p|²/m is 0.78 eV, as a mean over polarisations (0.09 across c and 2.2 along c). Several states lie at each end, and the Kane energy is summed over those at one end. The first transition at that point whose mean Kane energy is 1 eV or more lies 0.39 eV higher.", "Some polarisation reaches 1 per μm at 5.94 eV, and at 6.11 eV all of them do, a spread of 0.18 eV. By axis, it is first reached at 6.11 eV across c and 5.94 eV along c.", "Up to 13 eV, the mean ε₂, smoothed by 0.1 eV, has peaks of 4.4 at 7.1 eV, 4.6 at 8.7 eV and 4.2 at 10.3 eV."]}, "run_times": {"this_property": ["Our DFT code, HSE06 single point with band energies (14 atoms, 18 k-points, bands at 2 k-points): 35 s on 16 vCPUs (Intel Xeon).", "Our DFT code, r²SCAN single point with independent-particle optics (14 atoms, 100 k-points, 122 bands, k·p interpolation between the k-points): 85 s on 4 vCPUs (Intel Xeon).", "Our DFT code, r²SCAN single point with independent-particle optics (14 atoms, 100 k-points, 1 k-point for the optics, 46 empty bands): 28 s on 4 vCPUs (Intel Xeon).", "Together these used 17 vCPU-minutes."]}}